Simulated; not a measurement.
{"title": "Selective deposition: the packing of a layer of BuSH [butanethiol] on bare amorphous HfO₂", "series": [{"series": "Selective deposition: a layer of BuSH [butanethiol] on each surface", "what_changes": "the surface"}, {"series": "Selective deposition: a layer of each inhibitor on bare amorphous HfO₂", "what_changes": "the inhibitor"}], "layer": "a layer of C₄H₉S and H from BuSH, held by S–Hf bonds", "equation": "BuSH → C₄H₉S* + H*", "notation": "A star marks what is bound to the surface. The bonds to the face that are named or listed are only those of each molecule's largest fragment.", "method": {"slab": "The slab was cut from a glass that the learned potential PET-MAD-S 1.6 quenched from the melt, and that r²SCAN+rVV10 relaxed to zero stress. Its lower part is held, and carries three split water molecules. That potential placed the water, and annealed the slab, and r²SCAN+rVV10 then chose among several forms. For this record DFT relaxed all but the 49 held atoms of the slab's 93 (Hf₂₈H₆O₅₉), in a periodic cell of 11.05 by 10.82 Å at 92° (1.19 nm²) that is 32.5 Å high.", "dft": "Plane-wave PAW DFT, with a cutoff of 540 eV (around which the plane waves fade out), the Γ point alone, Gaussian smearing of 0.01 eV and a dipole correction. Each gas is one molecule in a box, at the same cutoff. Structures were converged on r²SCAN+rVV10's own forces, nearly always to 0.04 eV/Å, and to 0.1 unless a doubt says otherwise, by our optimiser, in which a learned potential only chooses the next point. Each energy is then a single point with a search for lower electronic states, magnetic ones included. The values in HSE06-D3(BJ), optB88-vdW, rev-vdW-DF2 and ωB97M-V are such single points on r²SCAN+rVV10's structures, and not those methods' own minima or saddles.", "form": "Its form is the product of a first reaction on the clean face: scission of its S–H bond. Our rule on r²SCAN+rVV10's rates picked it as the likeliest to last, of the forms that were calculated.", "search": "Molecules were added one at a time, from 213 starts in all, which the potential PET-MAD (PET-MAD-S 1.6, learned from r²SCAN without spin), with D3(BJ) added, relaxed and ranked. The molecules could change their sites, and evenly spaced starts were tried too. The best were also annealed from 450 K with a second learned potential. At each listed coverage DFT took a few steps from the best few of each search, and relaxed the lowest. A lower packing may exist."}, "known_errors": ["This method's transition states missed our check against measurements: r²SCAN+rVV10 put 18 of 19, mostly of small molecules on silicon and metals, lower against the gas than experiments do, and was off by 0.38 eV on average (76% of their mean size, or 3.7 decades in a rate at 250 °C), and rev-vdW-DF2 by 0.30 eV (59%). A second check judged r²SCAN+rVV10's mean errors by pass marks that we fixed beforehand. Its measurements are mostly of small molecules, and its desorptions mostly of weakly bound ones, near 200 K. The 55 free-energy barriers to desorption from metals were 22% off, mostly too high, which passes, but is no better than guessing one value for all (rev-vdW-DF2 was 30% off, mostly too low, and misses). Without Au and Ag r²SCAN+rVV10's error is 32%, which would miss. The 31 on bare oxides and graphite were 18% off, which passes (rev-vdW-DF2 was 29% off, and misses). The 20 prefactors of desorption were 1.5 decades off, mostly too high, which only just passes, but is no better than guessing one value for all. The 16 free-energy barriers to a first reaction on metals were 26% off, mostly too low, which misses (rev-vdW-DF2 was 26% off, mostly too low, and misses). The 14 free-energy barriers to a layer's decomposition on metals were 51% off, mostly too high, which misses, and is no better than guessing one value for all (rev-vdW-DF2 was 50% off, and misses). The worst was four times too high, in a perfect layer that left its fragments no free site, and 3 more layers gave no value. The 10 chances that a precursor reacts at a collision were 4.2 decades off, too high in 8, which misses, and is no better than guessing one value for all (rev-vdW-DF2 was 4.0 decades off, too high in 8, and misses). About half of those references are our estimates from the dose that saturates a face, whereas the calculation is for its best site. The 12 chances that H₂ or CH₄ reacts at a collision with a metal were 1.6 decades off, too high in 12, which passes (rev-vdW-DF2 was 1.0 decades off, too high in 10, and passes). The 43 full layers' densities were 27% off, which misses. On metals the outcome was right for 42 of 43 molecules that react on heating, and 18 of 27 that leave whole, which misses. Another 5 of its slowest cases hadn't ended. No rate was checked for a precursor of Mo, Ru or Hf, on a native oxide, or for any precursor on a layer.", "Of 30 random early layers that were searched again, twice as hard and from another seed, 28 (nine on conductors) were compared in r²SCAN+rVV10, as the other two had since been given another form. The full layer's count changed in 10 (36%), by one molecule in seven and by two in three, so its density is rough. At the same coverage the mean energy of adding moved by 0.05 eV on average (4% of its mean size), either way. The first molecule's moved by over 0.1 eV in five, and by 0.69 eV (32%) at most.", "This is one patch of 1.2 nm² of one glass, whose sites differ from each other and from other patches'.", "Every molecule takes one form, that of the first on the clean face, and counts only if it lies about as close to the face as that. Later reactions, such as further bonds to the face or cross-links, are left out, as are the barriers to adding each molecule. The cell holds a whole number of molecules, so the density comes in steps of 0.84 per nm². A real layer has disorder and gaps that so small a cell can't show.", "Energies are electronic ones, extrapolated to no smearing, with no zero-point, thermal or entropy terms and no spin–orbit coupling. They hold for this slab and coverage, and the slab's size wasn't varied for this case.", "These are calculated steps on ideal slabs, and no forecast of whether or where a film grows, even where the methods agree. A rule that we built on such steps called 22 of 50 published cases of selective deposition rightly (44%), where always saying “no selectivity” gets 25."], "doubts": ["Some of these results are doubtful; see the notes after them."], "coverages": {"about": "An energy of adding is the equation's, for each molecule that was added since the row before, and is negative where that is favourable. Heights are those of each molecule's top atom above the clean face's four highest heavy atoms. The hidden share and the widest opening (a circle's diameter) are of the molecules' van der Waals spheres, seen from straight above. The spacing is the mean distance to the nearest molecule's foot. Charges are Bader's, for each molecule's largest fragment. All but the energies are r²SCAN+rVV10's.", "in_order": [{"molecules": 0, "per_nm2": 0.0, "dipole_e_Å": -0.37, "levels_from_the_vacuum_eV": {"highest_filled": -7.08, "lowest_empty": -2.79}}, {"molecules": 1, "per_nm2": 0.8, "is": "the full layer", "energy_of_adding_eV": {"r²SCAN+rVV10": -2.28, "rev-vdW-DF2": -1.95, "optB88-vdW": -2.11, "HSE06-D3(BJ)": -2.47, "ωB97M-V": -2.32}, "bonds_to_the_face": {"S–Hf": {"for_each_molecule": 1.0, "mean_Å": 2.49}}, "heights_Å": [3.4], "spacing_Å": 10.8, "hidden_share": 0.33, "widest_opening_Å": 7.6, "charge_e": -0.57, "protons_on_the_face": {"O–H": 1}, "dipole_e_Å": -0.25, "levels_from_the_vacuum_eV": {"highest_filled": -5.82, "lowest_empty": -2.5}}, {"molecules": 2, "per_nm2": 1.7, "is": "one more than the full layer", "bonds_to_the_face": {"S–Hf": {"for_each_molecule": 1.0, "mean_Å": 2.52}}, "heights_Å": [3.1, 3.4], "spacing_Å": 4.9, "hidden_share": 0.65, "widest_opening_Å": 3.5, "charge_e": -0.59, "protons_on_the_face": {"O–H": 2}, "dipole_e_Å": -0.13, "levels_from_the_vacuum_eV": {"highest_filled": -5.58, "lowest_empty": -2.35}}]}, "full_layer": {"criterion": "By our own criterion the layer is full once further molecules would each gain over 0.5 eV less than the first, on average. That is the least limit that we use.", "molecules": 1, "per_nm2": 0.8, "count_by_each_method_among_the_listed_coverages": {"r²SCAN+rVV10": 1, "rev-vdW-DF2": 2, "optB88-vdW": 2, "HSE06-D3(BJ)": 2, "ωB97M-V": 2}}, "values": [{"quantity": "the energy of adding the first molecule", "eV": {"r²SCAN+rVV10": -2.28, "rev-vdW-DF2": -1.95, "optB88-vdW": -2.11, "HSE06-D3(BJ)": -2.47, "ωB97M-V": -2.32}, "agreement": "The slab's 5 methods with dispersion agree on the sign, and span 0.52 eV, or 23% of r²SCAN+rVV10's value."}], "structure": {"about": "The full layer as r²SCAN+rVV10 relaxed it, in Å, without the hydrogens on carbon. The vacuum lies along +z.", "cell_in_the_plane": [[11.05, 0.0], [-0.3, 10.82]], "molecules": ["C 7.78 8.26 18.71; C 6.59 7.39 19.07; C 5.31 7.86 18.38; C 4.15 6.89 18.55; S 2.62 7.57 17.81; H 2.97 9.89 17.39"], "atoms_of_the_face_that_they_are_bonded_to": "O 3.15 10.56 16.70; Hf 2.09 6.80 15.51"}, "notes_on_the_results": {"doubts": ["The layer that we call full hides 33% of the face, not counting the face's own groups, and has an opening 7.6 Å wide. One more molecule can be added, and only our criterion on its energy stops the layer there."]}, "run_times": ["search for a layer's packing with the learned potential PET-MAD and D3(BJ), 4 runs (108 to 153 atoms): 513 to 705 s each on 32 vCPUs (AMD EPYC).", "r²SCAN+rVV10 relaxation, with the learned potential PET-MAD choosing the steps, 2 runs (93 atoms): 21 to 70 s each on 16 vCPUs (AMD EPYC).", "r²SCAN+rVV10 single point, with a search for lower electronic states, 5 runs (93 to 153 atoms): 110 to 391 s each on 16 vCPUs (AMD EPYC, Intel Xeon).", "anneals by molecular dynamics, and relaxations with a learned potential, and not DFT, 3 runs (108 to 153 atoms): 71 to 104 s each on one shared H100.", "r²SCAN+rVV10 start of a relaxation, with the learned potential PET-MAD choosing the steps, 15 runs (108 to 153 atoms): 63 to 366 s each on 16 vCPUs (AMD EPYC, Intel Xeon).", "r²SCAN+rVV10 relaxation of a molecule in the DFT code, with the learned potential PET-MAD choosing the steps (15 atoms): 24 s on 8 vCPUs (AMD EPYC).", "r²SCAN+rVV10 single point of a molecule in the DFT code, with a search for lower electronic states (15 atoms): 27 s on 8 vCPUs (AMD EPYC).", "rev-vdW-DF2 single point, with a search for lower electronic states, 4 runs (93 to 123 atoms): 58 to 159 s each on 16 vCPUs (AMD EPYC, Intel Xeon).", "optB88-vdW single point, with a search for lower electronic states, 4 runs (93 to 123 atoms): 83 to 160 s each on 16 vCPUs (Intel Xeon).", "HSE06-D3(BJ) single point, with a search for lower electronic states, 4 runs (93 to 123 atoms): 697 to 1,508 s each on 16 vCPUs (Intel Xeon).", "ωB97M-V single point, with a search for lower electronic states, 4 runs (93 to 123 atoms): 2,567 to 4,765 s each on 16 vCPUs (Intel Xeon).", "rev-vdW-DF2 single point of a molecule in the DFT code, with a search for lower electronic states (15 atoms): 24 s on 8 vCPUs (AMD EPYC).", "optB88-vdW single point of a molecule in the DFT code, with a search for lower electronic states (15 atoms): 21 s on 8 vCPUs (AMD EPYC).", "HSE06-D3(BJ) single point of a molecule in the DFT code, with a search for lower electronic states (15 atoms): 27 s on 8 vCPUs (AMD EPYC).", "ωB97M-V single point of a molecule in the DFT code, with a search for lower electronic states (15 atoms): 72 s on 8 vCPUs (AMD EPYC)."]}